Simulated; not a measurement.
{"formula": "Pd3Au5", "space_group": "Cmmm", "property": "Bader charges", "method": {"name": "r²SCAN, with Bader's analysis of the density", "program": "our DFT code", "known_error": "In our tests on over 100 crystals, our DFT code's and VASP's mean charges of an element differed by 0.01 e in the median, and by about 0.3 e at most, in perchlorates, where our DFT code's match a calculation with all the electrons."}, "notes": ["A Bader charge is not an oxidation state: in a salt it's usually smaller, and in an alloy it also counts how the atoms share the space.", "Our own script averages the atoms' charges, and gives any maximum of the density on a bond between two like atoms of a non-metal or metalloid to those atoms.", "Electrons between the atoms, as in an electride, count as an atom's unless the density has a maximum there.", "The values leave out spin–orbit coupling."], "structure": {"cell": {"a": 7.935, "b": 8.164, "c": 4.072}, "sites": [["Pd", "2a", 0, 0, 0], ["Pd", "4j", 0, 0.2522, 0.5], ["Au", "2b", 0.5, 0, 0], ["Au", "4e", 0.25, 0.25, 0], ["Au", "4h", 0.2435, 0, 0.5]], "relaxed_in": "r²SCAN", "starting_structure": "a calculated one from the Alexandria database"}, "values": {"mean_charges_e": {"Pd": 0.07, "Au": -0.04}, "mean_basin_volumes_Å3": {"Pd": 15.2, "Au": 17.2}}, "ground_state": {"method": "r²SCAN", "program": "our DFT code", "energy_above_hull_meV_per_atom": 10, "magnetic_order": "none"}, "run_times": {"this_property": ["Our DFT code, r²SCAN single point with Bader charges (8 atoms, 700 k-points): 35 s on 4 vCPUs (AMD EPYC)."]}}